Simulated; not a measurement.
{"formula": "RaPbBr4", "space_group": "P4/mmm", "property": "band gap", "method": {"name": "HSE06, without phonons or spin–orbit coupling, but for the values that name the coupling", "program": "dft", "known_error": "In our tests on ten halides of Tl or Pb, HSE06 without spin–orbit coupling missed the measured gap by 0.3 eV on average, either way."}, "notes": ["The change that spin–orbit coupling makes to the gap is from HSE06 made self-consistent with it.", "In our tests on five halides of Tl or Pb, HSE06's gap with the coupling was 0.4 to 1.0 eV narrower than the measured one.", "The remaining notes are on the crystal's structure and ground state.", "Nearly all the compounds of Ra from which the hull is built are copies of like elements' compounds, so a missing competing phase is likelier than usual."], "values": {"band_gap_eV": 3.5, "gap_type": "indirect", "valence_top_at": "M", "conduction_bottom_at": "Z", "least_direct_gap_eV": 3.68, "least_direct_gap_at": "Z", "band_gap_with_spin_orbit_eV": 3.07, "gap_type_with_spin_orbit": "direct, or nearly so", "least_direct_gap_with_spin_orbit_eV": 3.07}, "structure": {"cell": {"a": 5.334, "c": 7.651}, "sites": [["Ra", "1a", 0, 0, 0], ["Pb", "1d", 0.5, 0.5, 0.5], ["Br", "4i", 0, 0.5, 0.2663]], "relaxed_in": "r²SCAN+rVV10", "starting_structure": "a guess, made by putting other elements into another crystal's structure, with its cell estimated from like compounds, by learned potentials and a fit to DFT's volumes"}, "ground_state": {"method": "r²SCAN+rVV10", "program": "dft", "energy_above_hull_meV_per_atom": 54, "band_gap_eV": 2.94, "band_gap_with_spin_orbit_eV": 2.5, "magnetic_order": "none"}, "run_times": {"this_property": ["HSE06 single point with band energies, 2 runs (6 atoms): 13 s (3×3×3 k-mesh, bands at 2 k-points) and 15 s (75 k-points, bands at 6 k-points) on 16 vCPUs (Intel Xeon).", "HSE06+SOC single point with band energies (6 atoms, 3×3×3 k-mesh, bands at 2 k-points): 3.0 min on 32 vCPUs (Intel Xeon).", "Together these used 1.7 vCPU-hours."]}}